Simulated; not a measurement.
{"formula": "Ti2CrSi2", "space_group": "P4/mbm", "property": "plasma frequency and Fermi velocity", "method": {"name": "r²SCAN", "program": "The DFT code and BoltzTraP2 26.3.1", "known_error": "In our tests on 28 metals, its plasma frequencies missed the measured ones by 13% in the median and were mostly too high, most of all in the magnets Fe and FeSn, at 1.7 and 2.6 times the measured."}, "notes": ["BoltzTraP2 interpolated the bands from 156 irreducible k-points. The sums over the Fermi surface are at 300 K, without spin–orbit coupling. The plasma frequency is Drude's, unscreened. All electrons are taken to have one mean free path λ, which isn't calculated. Correlations that make electrons heavier are left out.", "These are the figures of the magnetic order that is given, and can change much with that order.", "The remaining notes are on the crystal's structure and ground state.", "r²SCAN puts the magnetic metals Cr, Fe and Co too low in energy beside many of their compounds, so one that has been made can seem unstable, most of all where that element is among its competing phases.", "r²SCAN can give a metal moments that are too large, or that the real one lacks, and can choose the wrong order."], "structure": {"cell": {"a": 6.355, "c": 3.531}, "sites": [["Ti", "4g", 0.1707, 0.6707, 0], ["Cr", "2b", 0, 0, 0.5], ["Si", "4h", 0.3685, 0.8685, 0.5]], "relaxed_in": "r²SCAN", "starting_structure": "a calculated one from the Alexandria database"}, "values": {"plasma_frequency_eV": 2.64, "rms_fermi_velocity_1e5_m_per_s": 2.94, "resistivity_times_mean_free_path_1e-16_ohm_m2": 22.1, "lowest_plasma_frequency_eV": 2.52, "highest_plasma_frequency_eV": 2.86, "resistivity_times_mean_free_path_along_best_axis_1e-16_ohm_m2": 18.8, "resistivity_times_mean_free_path_along_worst_axis_1e-16_ohm_m2": 24.2, "spin_polarisation_of_current_percent": 0}, "ground_state": {"method": "r²SCAN", "program": "dft", "energy_above_hull_meV_per_atom": 46, "magnetic_order": "ferromagnetic"}, "notes_on_the_results": {"notes": ["The plasma frequency is 2.52 eV in the ab plane and 2.86 along c, with a root mean square of 2.64.", "The resistivity times λ is 24.2 × 10⁻¹⁶ Ω m² in the ab plane and 18.8 along c, with a harmonic mean of 22.1.", "The mean plasma frequency is 1.86 eV for the majority spin and 1.87 eV for the minority spin, which add in squares. In these sums the two spins have 0.25 and 0.19 states per eV and atom, with root-mean-square velocities of 2.73 and 3.20 × 10⁵ m/s. With one relaxation time, the current's spin polarisation is 0%."]}, "run_times": {"this_property": ["r²SCAN single point with band energies, 3 runs (10 atoms, 648 k-points, spin-polarised): from 14 s (bands at 156 k-points) to 26 s (bands at 320 k-points) on 16 vCPUs (Intel Xeon), summing to 55 s.", "BoltzTraP2, band interpolation and Boltzmann transport, 2 runs (10 atoms, 14 bands): 4 s (64 irreducible k-points) and 4 s (156 irreducible k-points) on 4 vCPUs (AMD EPYC).", "Together these used 15 vCPU-minutes."]}}